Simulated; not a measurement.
{"material": "ErSi on O-terminated diamond(110)", "family": "contacts to diamond", "design": {"semiconductor": "diamond", "face": "(110)", "contact": "ErSi", "termination": "O"}, "name": "ErSi on O-terminated diamond(110)", "semiconductor": "diamond", "semiconductor_face": "(110)", "contact": "ErSi", "contact_structure": "CrB type", "contact_space_group": "Cmcm", "spin": "none, so any magnetic order is left out", "terminating_element": "O", "segregated_element": null, "method": "Periodic cells of alternating semiconductor and contact, each with two interfaces and its own orientation of the contact, which takes the strain. The learned potential PET-MAD chose each cell's endings and arrangement. Our DFT code then relaxed all but the semiconductor's middle in r²SCAN (PAW, 480 eV). That build's own runs of the bulk crystals set its energies and levels against tables of the crystals' lattices, energies of formation and HSE06 band edges. A barrier joins r²SCAN's Fermi level to the bulk's HSE06 band edges through the electrostatic potential in that middle, with spin–orbit coupling in the valence edge. It and the interface energy are means of the cell's two interfaces. The interface energy is against the bulk semiconductor and the strained contact, whose strain energy is the learned potential's, at the chemical potentials given, which are in the middle of any range that is left free, and against the pure element for any added atoms. That with no reservoir has each cell at the potentials that favour it least, of those that the two crystals allow. A relaxation has settled once its forces are under 0.12 eV/Å and the next step promises under 0.03 eV, or once they are under 0.35 eV/Å and two steps have gained under 0.03 eV.", "check_against_measurements": {"summary": "This method failed its comparison with measurements on such contacts. Against published hole barriers of 38 contacts on bare or terminated diamond, it was 0.62 eV off (root mean square), and 0.31 eV too high on average. The difference between two contacts or terminations was 0.66 eV off, which ties with the 0.67 eV of predicting none. Compounds and interface energies are unchecked. That comparison came before terminated faces were made to keep their order, and a rerun of most of those cases was no better. The calculated gap is 5.30 eV, against a measured 5.47 (as quoted by Baumann and Nemanich, Journal of Applied Physics 83, 2072, 1998). So these values are this method's, and aren't known to be a real contact's.", "properties": {}}, "notes": ["with one cell, the barrier is that of the arrangement found, and another search could give a different one", "the 4f electrons of Er are held in the core, as for a trivalent atom", "every interface is clean and at 0 K; the search lets the outer 3 to 4 Å of each crystal mix, which for a reactive metal can take up most or all of the contact, as that may be only 11 Å thick", "the search is short and can miss the lowest arrangement, and the barriers have no image lowering or band bending", "the k-mesh is shifted to leave out the zone's centre, so states at a band's very edge aren't sampled; a negative barrier means that the Fermi level lies in the band, and its size is rough", "VASP supplied the band edges' small steps from the k-mesh to the true extrema, and the spin–orbit shift", "the learned potential was given Y in place of Er", "each face has one terminating atom for each of its outer atoms, and the search favoured arrangements that keep that layer on it under the contact"], "caution": "Some of these results are doubtful; see the notes after them.", "electron_barrier_eV": 2.67, "hole_barrier_eV": 2.62, "hse06_band_gap_eV": 5.3, "interface_energy_J_per_m2": null, "interface_energy_with_no_reservoir_J_per_m2": null, "values_are": "means over the cells", "cells_without_a_result": 0, "barrier_standard_error_eV": 0.52, "barrier_standard_error_is": "from the 0.52 eV by which such a contact's cells usually scatter", "chemical_potentials_against_the_elements_eV": {"C": 0.0, "Er": -0.88, "Si": -0.88}, "cells": [{"contact_face": "(021)", "contact_strains_percent": [3.4, -4.2], "area_angstrom2": 53.8, "formula": "C180Er16O24Si15", "electron_barrier_eV": 2.67, "hole_barrier_eV": 2.62, "interface_energy_J_per_m2": null, "rough_electron_barriers_at_the_semiconductors_upper_and_lower_faces_from_the_field_in_its_middle_eV": [2.86, 2.49], "k_mesh": [6, 2, 1], "largest_force_eV_per_angstrom": 0.309, "relaxation_settled": true, "thickest_mixed_layer_angstrom": 0.0, "contact_atoms": 31, "contact_atoms_over_3.6_angstrom_from_the_semiconductors": 21, "structure_from_the_learned_potential": {"lattice_angstrom": [[2.518, 3.561, 0.0], [-10.071, 7.121, 0.0], [0.022, 1.65, 33.599]], "species": ["Si", "Si", "Si", "Si", "Er", "Er", "Er", "Er", "Si", "O", "O", "O", "O", "O", "O", "O", "O", "O", "O", "O", "O", "C", "C", "C", "C", "C", "C", "C", "C", "C", "C", "C", "C", "C", "C", "C", "C", "C", "C", "C", "C", "C", "C", "C", "C", "C", "C", "C", "C", "C", "C", "C", "C", "C", "C", "C", "C", "C", "C", "C", "C", "C", "C", "C", "C", "C", "C", "C", "C", "C", "C", "C", "C", "C", "C", "C", "C", "C", "C", "C", "C", "C", "C", "C", "C", "C", "C", "C", "C", "C", "C", "C", "C", "C", "C", "C", "C", "C", "C", "C", "C", "C", "C", "C", "C", "C", "C", "C", "C", "C", "C", "C", "C", "C", "C", "C", "C", "C", "C", "C", "C", "C", "C", "C", "C", "C", "C", "C", "C", "C", "C", "C", "C", "C", "C", "C", "C", "C", "C", "C", "C", "C", "C", "C", "C", "C", "C", "C", "C", "C", "C", "C", "C", "C", "C", "C", "C", "C", "C", "C", "C", "C", "C", "C", "C", "C", "C", "C", "C", "C", "C", "C", "C", "C", "C", "C", "C", "C", "C", "C", "C", "C", "C", "C", "C", "C", "C", "C", "C", "C", "C", "C", "C", "C", "C", "C", "C", "C", "C", "C", "C", "O", "O", "O", "O", "O", "O", "O", "O", "O", "O", "O", "O", "Si", "Si", "Er", "Er", "Er", "Er", "Si", "Si", "Si", "Si", "Er", "Er", "Er", "Er", "Si", "Si", "Si", "Si", "Er", "Er", "Er", "Er"], "cartesian_positions_angstrom": [[-1.342, 6.026, -13.133], [-7.818, 7.851, -13.137], [0.562, 4.716, -12.596], [-5.942, 6.419, -12.351], [-3.203, 7.173, -11.214], [-6.38, 9.493, -11.183], [-2.059, 3.937, -11.153], [0.417, 1.964, -10.917], [-6.236, 6.423, -10.057], [-3.795, 4.344, -9.834], [-7.536, 10.593, -9.774], [-0.091, 3.673, -9.751], [-6.251, 8.132, -9.593], [-6.292, 4.761, -9.534], [-7.7, 6.491, -9.295], [-1.592, 5.26, -9.278], [-2.233, 2.721, -9.25], [-4.86, 6.364, -9.209], [-8.638, 8.812, -9.185], [-1.146, 1.831, -9.176], [-2.685, 6.152, -9.144], [-3.768, 4.244, -8.365], [-0.037, 3.755, -8.332], [-0.016, 0.112, -8.315], [-6.278, 7.938, -8.183], [-3.743, 7.949, -8.158], [-1.277, 0.953, -8.116], [-8.81, 8.054, -8.116], [-7.595, 7.142, -8.084], [-2.501, 7.049, -8.08], [-2.467, 3.517, -8.067], [-4.985, 7.101, -8.064], [-1.327, 4.494, -8.058], [-7.563, 9.796, -7.017], [-6.299, 8.922, -6.982], [-0.013, 2.694, -6.97], [-6.275, 5.347, -6.937], [-3.769, 5.313, -6.95], [1.243, 1.82, -6.916], [-7.556, 6.217, -6.915], [-1.252, 1.796, -6.878], [-5.011, 6.199, -6.884], [-2.512, 2.654, -6.852], [-2.523, 6.206, -6.853], [-1.268, 5.357, -6.85], [0.008, 0.01, -5.703], [-6.298, 8.006, -5.689], [0.004, 3.575, -5.682], [-7.555, 7.124, -5.662], [-1.244, 0.894, -5.654], [-8.816, 8.028, -5.662], [-6.294, 4.445, -5.66], [-3.776, 4.436, -5.672], [-5.029, 7.116, -5.651], [-2.517, 3.559, -5.628], [-2.527, 7.117, -5.634], [-1.258, 4.448, -5.629], [-7.545, 9.789, -4.428], [-6.294, 8.902, -4.419], [-7.557, 6.232, -4.406], [0.005, 2.671, -4.414], [1.261, 1.786, -4.407], [-6.298, 5.347, -4.408], [-1.249, 1.779, -4.397], [-3.783, 5.339, -4.404], [-5.037, 6.232, -4.401], [-2.527, 6.228, -4.39], [-2.515, 2.665, -4.39], [-1.26, 5.342, -4.386], [-7.553, 7.121, -3.147], [-6.294, 8.011, -3.147], [-2.518, 7.121, -3.147], [-3.777, 4.451, -3.147], [-5.036, 7.121, -3.147], [-3.777, 8.011, -3.147], [-2.518, 3.561, -3.147], [-1.259, 4.451, -3.147], [-7.553, 10.682, -3.147], [-8.812, 8.011, -3.147], [0.0, 3.561, -3.147], [-1.259, 0.89, -3.147], [-6.294, 8.902, -1.888], [-7.553, 6.231, -1.888], [-3.777, 5.341, -1.888], [-2.518, 6.231, -1.888], [-6.294, 5.341, -1.888], [-5.036, 6.231, -1.888], [-1.259, 5.341, -1.888], [-2.518, 2.67, -1.888], [-8.812, 8.902, -1.888], [-7.553, 9.792, -1.888], [-1.259, 1.78, -1.888], [0.0, 2.67, -1.888], [-7.553, 7.121, -0.629], [-6.294, 8.011, -0.629], [-2.518, 7.121, -0.629], [-3.777, 4.451, -0.629], [-5.036, 7.121, -0.629], [-3.777, 8.011, -0.629], [-2.518, 3.561, -0.629], [-1.259, 4.451, -0.629], [-7.553, 10.682, -0.629], [-8.812, 8.011, -0.629], [0.0, 3.561, -0.629], [1.259, 4.451, -0.629], [-6.294, 8.902, 0.629], [-7.553, 6.231, 0.629], [-3.777, 5.341, 0.629], [-2.518, 6.231, 0.629], [-6.294, 5.341, 0.629], [-5.036, 6.231, 0.629], [-1.259, 5.341, 0.629], [-2.518, 2.67, 0.629], [-8.812, 8.902, 0.629], [-7.553, 9.792, 0.629], [-1.259, 1.78, 0.629], [0.0, 2.67, 0.629], [-7.553, 7.121, 1.888], [-6.294, 8.011, 1.888], [-2.518, 7.121, 1.888], [-3.777, 4.451, 1.888], [-5.036, 7.121, 1.888], [-3.777, 8.011, 1.888], [-2.518, 3.561, 1.888], [-1.259, 4.451, 1.888], [-7.553, 10.682, 1.888], [-8.812, 8.011, 1.888], [0.0, 3.561, 1.888], [1.259, 4.451, 1.888], [-6.294, 8.902, 3.147], [-7.553, 6.231, 3.147], [-3.777, 5.341, 3.147], [-2.518, 6.231, 3.147], [-6.294, 5.341, 3.147], [-5.036, 6.231, 3.147], [-1.259, 5.341, 3.147], [-2.518, 2.67, 3.147], [-8.812, 8.902, 3.147], [-7.553, 9.792, 3.147], [-1.259, 1.78, 3.147], [0.0, 2.67, 3.147], [-0.008, 0.001, 4.39], [-7.559, 7.117, 4.4], [-3.771, 8.01, 4.407], [-3.773, 4.446, 4.408], [-6.295, 8.003, 4.39], [-5.03, 7.118, 4.406], [-8.822, 8.01, 4.391], [-5.034, 3.565, 4.414], [-0.008, 3.566, 4.407], [-1.263, 4.454, 4.408], [-2.517, 3.567, 4.419], [-1.268, 0.893, 4.407], [-7.569, 9.779, 5.619], [-3.765, 5.343, 5.674], [-7.559, 6.207, 5.652], [-1.252, 5.347, 5.681], [-6.29, 5.332, 5.667], [-5.031, 6.229, 5.665], [-0.011, 2.673, 5.667], [-6.306, 8.884, 5.634], [-2.506, 6.242, 5.687], [-8.827, 8.897, 5.628], [-2.514, 2.677, 5.688], [-1.267, 1.784, 5.682], [2.494, 3.539, 6.852], [-7.586, 7.09, 6.901], [-5.03, 7.128, 6.917], [-1.253, 4.469, 6.942], [-6.288, 4.451, 6.934], [-5.011, 3.586, 6.983], [-3.745, 4.476, 6.953], [-0.013, 3.563, 6.933], [-8.839, 7.982, 6.848], [-6.31, 7.978, 6.866], [1.244, 4.436, 6.935], [-2.493, 3.571, 6.978], [-7.585, 9.745, 8.044], [-5.025, 6.256, 8.148], [-7.597, 6.175, 8.176], [-6.298, 5.358, 8.166], [-1.231, 5.355, 8.22], [-3.732, 5.4, 8.206], [1.22, 1.752, 8.109], [-6.351, 8.853, 8.121], [-2.483, 6.283, 8.286], [-0.012, 2.636, 8.18], [-1.253, 1.755, 8.254], [-2.486, 2.657, 8.288], [2.52, 3.474, 9.299], [-1.17, 4.422, 9.42], [-7.728, 7.232, 9.507], [-8.917, 7.907, 9.195], [-3.664, 4.532, 9.444], [0.043, 3.484, 9.452], [1.287, 4.312, 9.479], [-5.403, 6.982, 9.477], [-2.449, 3.646, 9.568], [-6.504, 7.894, 9.214], [-6.043, 4.781, 9.548], [-4.925, 3.785, 9.597], [-4.536, 7.746, 10.259], [-7.428, 9.67, 10.27], [-5.745, 5.915, 10.307], [-1.015, 5.228, 10.509], [-7.8, 6.644, 10.797], [-3.592, 5.413, 10.471], [0.108, 2.804, 10.645], [-1.165, 1.052, 10.825], [-2.397, 3.472, 11.071], [-4.934, 3.57, 11.108], [-6.576, 8.377, 12.29], [-9.138, 7.989, 12.689], [-2.301, 5.45, 11.47], [-7.699, 7.206, 12.308], [1.911, 2.859, 12.112], [-1.097, 2.34, 12.392], [-4.631, 7.454, 12.713], [-3.752, 3.936, 13.104], [-1.091, 4.834, 14.094], [-7.344, 6.317, 14.395], [0.745, 3.548, 14.828], [-5.393, 5.241, 14.887], [0.834, 0.772, 15.82], [-2.889, 6.083, 16.076], [-1.909, 2.736, 16.043], [-5.673, 7.949, 16.265], [-5.658, 5.312, 17.407], [0.641, 3.582, 17.248], [-3.735, 4.017, 17.996], [2.521, 2.217, 17.912], [-7.556, 6.634, 19.203], [-1.16, 4.886, 19.115], [-0.199, 1.485, 19.14], [-3.962, 6.809, 19.363]]}, "structure_relaxed_in_r2scan": {"lattice_angstrom": [[2.518, 3.561, 0.0], [-10.071, 7.121, 0.0], [-0.022, 1.636, 33.493]], "species": ["Si", "Si", "Si", "Si", "Er", "Er", "Er", "Er", "Si", "O", "O", "O", "O", "O", "O", "O", "O", "O", "O", "O", "O", "C", "C", "C", "C", "C", "C", "C", "C", "C", "C", "C", "C", "C", "C", "C", "C", "C", "C", "C", "C", "C", "C", "C", "C", "C", "C", "C", "C", "C", "C", "C", "C", "C", "C", "C", "C", "C", "C", "C", "C", "C", "C", "C", "C", "C", "C", "C", "C", "C", "C", "C", "C", "C", "C", "C", "C", "C", "C", "C", "C", "C", "C", "C", "C", "C", "C", "C", "C", "C", "C", "C", "C", "C", "C", "C", "C", "C", "C", "C", "C", "C", "C", "C", "C", "C", "C", "C", "C", "C", "C", "C", "C", "C", "C", "C", "C", "C", "C", "C", "C", "C", "C", "C", "C", "C", "C", "C", "C", "C", "C", "C", "C", "C", "C", "C", "C", "C", "C", "C", "C", "C", "C", "C", "C", "C", "C", "C", "C", "C", "C", "C", "C", "C", "C", "C", "C", "C", "C", "C", "C", "C", "C", "C", "C", "C", "C", "C", "C", "C", "C", "C", "C", "C", "C", "C", "C", "C", "C", "C", "C", "C", "C", "C", "C", "C", "C", "C", "C", "C", "C", "C", "C", "C", "C", "C", "C", "C", "C", "C", "C", "O", "O", "O", "O", "O", "O", "O", "O", "O", "O", "O", "O", "Si", "Si", "Er", "Er", "Er", "Er", "Si", "Si", "Si", "Si", "Er", "Er", "Er", "Er", "Si", "Si", "Si", "Si", "Er", "Er", "Er", "Er"], "cartesian_positions_angstrom": [[-1.28, 6.0, -13.132], [-7.811, 7.923, -13.135], [0.64, 4.736, -12.534], [-5.845, 6.452, -12.417], [-3.061, 7.238, -11.281], [-6.31, 9.486, -11.19], [-2.039, 3.938, -11.181], [0.48, 1.989, -10.944], [-6.223, 6.439, -10.112], [-3.787, 4.316, -9.822], [-7.491, 10.604, -9.812], [-0.086, 3.66, -9.755], [-6.274, 8.132, -9.592], [-6.315, 4.709, -9.599], [-7.669, 6.452, -9.265], [-1.6, 5.256, -9.298], [-2.204, 2.714, -9.269], [-4.918, 6.303, -9.152], [-8.634, 8.845, -9.169], [-1.111, 1.825, -9.199], [-2.721, 6.143, -9.177], [-3.772, 4.208, -8.402], [-0.031, 3.762, -8.362], [0.003, 0.104, -8.335], [-6.276, 7.94, -8.187], [-3.75, 7.94, -8.202], [-1.261, 0.952, -8.146], [-8.799, 8.057, -8.132], [-7.579, 7.144, -8.09], [-2.517, 7.032, -8.114], [-2.458, 3.506, -8.098], [-4.995, 7.101, -8.069], [-1.33, 4.497, -8.087], [-7.554, 9.799, -7.029], [-6.292, 8.923, -6.994], [-0.003, 2.692, -6.979], [-6.277, 5.345, -6.964], [-3.775, 5.31, -6.962], [1.252, 1.815, -6.919], [-7.553, 6.219, -6.923], [-1.245, 1.79, -6.891], [-5.012, 6.204, -6.886], [-2.51, 2.654, -6.869], [-2.531, 6.203, -6.87], [-1.27, 5.353, -6.867], [0.006, 0.009, -5.711], [-6.296, 8.008, -5.698], [0.005, 3.569, -5.69], [-7.556, 7.12, -5.672], [-1.248, 0.892, -5.663], [-8.813, 8.029, -5.671], [-6.292, 4.444, -5.677], [-3.779, 4.43, -5.684], [-5.029, 7.112, -5.657], [-2.515, 3.558, -5.64], [-2.526, 7.112, -5.648], [-1.255, 4.448, -5.64], [-7.551, 9.792, -4.43], [-6.296, 8.9, -4.424], [-7.553, 6.234, -4.41], [0.005, 2.668, -4.414], [1.261, 1.777, -4.409], [-6.293, 5.342, -4.414], [-1.253, 1.773, -4.403], [-3.778, 5.338, -4.413], [-5.035, 6.235, -4.4], [-2.521, 6.23, -4.395], [-2.513, 2.669, -4.392], [-1.255, 5.341, -4.393], [-7.553, 7.121, -3.147], [-6.294, 8.011, -3.147], [-2.518, 7.121, -3.147], [-3.777, 4.451, -3.147], [-5.036, 7.121, -3.147], [-3.777, 8.011, -3.147], [-2.518, 3.561, -3.147], [-1.259, 4.451, -3.147], [-7.553, 10.682, -3.147], [-8.812, 8.011, -3.147], [0.0, 3.561, -3.147], [-1.259, 0.89, -3.147], [-6.294, 8.902, -1.888], [-7.553, 6.231, -1.888], [-3.777, 5.341, -1.888], [-2.518, 6.231, -1.888], [-6.294, 5.341, -1.888], [-5.036, 6.231, -1.888], [-1.259, 5.341, -1.888], [-2.518, 2.67, -1.888], [-8.812, 8.902, -1.888], [-7.553, 9.792, -1.888], [-1.259, 1.78, -1.888], [0.0, 2.67, -1.888], [-7.553, 7.121, -0.629], [-6.294, 8.011, -0.629], [-2.518, 7.121, -0.629], [-3.777, 4.451, -0.629], [-5.036, 7.121, -0.629], [-3.777, 8.011, -0.629], [-2.518, 3.561, -0.629], [-1.259, 4.451, -0.629], [-7.553, 10.682, -0.629], [-8.812, 8.011, -0.629], [0.0, 3.561, -0.629], [1.259, 4.451, -0.629], [-6.294, 8.902, 0.629], [-7.553, 6.231, 0.629], [-3.777, 5.341, 0.629], [-2.518, 6.231, 0.629], [-6.294, 5.341, 0.629], [-5.036, 6.231, 0.629], [-1.259, 5.341, 0.629], [-2.518, 2.67, 0.629], [-8.812, 8.902, 0.629], [-7.553, 9.792, 0.629], [-1.259, 1.78, 0.629], [0.0, 2.67, 0.629], [-7.553, 7.121, 1.888], [-6.294, 8.011, 1.888], [-2.518, 7.121, 1.888], [-3.777, 4.451, 1.888], [-5.036, 7.121, 1.888], [-3.777, 8.011, 1.888], [-2.518, 3.561, 1.888], [-1.259, 4.451, 1.888], [-7.553, 10.682, 1.888], [-8.812, 8.011, 1.888], [0.0, 3.561, 1.888], [1.259, 4.451, 1.888], [-6.294, 8.902, 3.147], [-7.553, 6.231, 3.147], [-3.777, 5.341, 3.147], [-2.518, 6.231, 3.147], [-6.294, 5.341, 3.147], [-5.036, 6.231, 3.147], [-1.259, 5.341, 3.147], [-2.518, 2.67, 3.147], [-8.812, 8.902, 3.147], [-7.553, 9.792, 3.147], [-1.259, 1.78, 3.147], [0.0, 2.67, 3.147], [-0.009, -0.002, 4.384], [-7.56, 7.118, 4.399], [-3.775, 8.013, 4.409], [-3.773, 4.457, 4.414], [-6.298, 8.001, 4.396], [-5.03, 7.12, 4.403], [-8.823, 8.008, 4.387], [-5.034, 3.567, 4.423], [-0.008, 3.565, 4.408], [-1.258, 4.461, 4.414], [-2.516, 3.569, 4.423], [-1.266, 0.891, 4.408], [-7.574, 9.782, 5.618], [-3.764, 5.357, 5.671], [-7.568, 6.214, 5.655], [-1.257, 5.357, 5.68], [-6.292, 5.346, 5.666], [-5.03, 6.233, 5.668], [-0.015, 2.674, 5.665], [-6.309, 8.889, 5.636], [-2.505, 6.246, 5.696], [-8.832, 8.895, 5.628], [-2.516, 2.68, 5.696], [-1.269, 1.785, 5.679], [2.491, 3.539, 6.858], [-7.592, 7.1, 6.91], [-5.037, 7.136, 6.917], [-1.252, 4.477, 6.94], [-6.292, 4.46, 6.941], [-5.011, 3.601, 6.978], [-3.752, 4.49, 6.945], [-0.015, 3.56, 6.935], [-8.847, 7.99, 6.856], [-6.32, 7.99, 6.875], [1.24, 4.441, 6.938], [-2.501, 3.585, 6.98], [-7.602, 9.741, 8.051], [-5.029, 6.27, 8.174], [-7.614, 6.197, 8.197], [-6.306, 5.365, 8.178], [-1.225, 5.367, 8.209], [-3.735, 5.404, 8.192], [1.216, 1.742, 8.11], [-6.372, 8.848, 8.135], [-2.482, 6.291, 8.283], [-0.014, 2.634, 8.178], [-1.256, 1.765, 8.253], [-2.489, 2.668, 8.29], [2.493, 3.47, 9.294], [-1.171, 4.436, 9.407], [-7.746, 7.232, 9.557], [-8.931, 7.922, 9.23], [-3.665, 4.54, 9.438], [0.035, 3.489, 9.447], [1.274, 4.328, 9.481], [-5.42, 6.988, 9.502], [-2.446, 3.66, 9.544], [-6.514, 7.889, 9.257], [-6.044, 4.771, 9.564], [-4.92, 3.776, 9.604], [-4.542, 7.739, 10.28], [-7.485, 9.663, 10.26], [-5.748, 5.908, 10.324], [-1.016, 5.283, 10.46], [-7.824, 6.651, 10.824], [-3.586, 5.44, 10.436], [0.087, 2.827, 10.638], [-1.179, 1.063, 10.833], [-2.392, 3.533, 11.091], [-4.915, 3.567, 11.134], [-6.556, 8.384, 12.277], [-9.141, 8.033, 12.644], [-2.304, 5.417, 11.461], [-7.696, 7.235, 12.341], [1.937, 2.884, 12.103], [-1.078, 2.375, 12.372], [-4.625, 7.5, 12.71], [-3.758, 3.941, 13.126], [-1.154, 4.88, 14.041], [-7.378, 6.33, 14.412], [0.715, 3.604, 14.761], [-5.403, 5.276, 14.841], [0.819, 0.805, 15.766], [-2.906, 6.12, 16.072], [-1.898, 2.75, 15.974], [-5.672, 7.951, 16.206], [-5.654, 5.318, 17.376], [0.646, 3.595, 17.204], [-3.672, 3.987, 17.868], [2.54, 2.211, 17.787], [-7.549, 6.661, 19.111], [-1.134, 4.882, 19.038], [-0.189, 1.491, 19.061], [-3.923, 6.782, 19.285]]}}], "notes_on_the_results": {"why_null": "Values of interface_energy_J_per_m2 and interface_energy_with_no_reservoir_J_per_m2 that aren't known to be sound are left out.", "notes": ["in cell 1 some or most of the terminating atoms have left the carbon, so the face is no longer as it's named", "the search could add or remove atoms at the chemical potentials given, as if from a reservoir", "the bulk lattices, and any relaxation that isn't's, with its printed forces, are from older builds, which hold a lanthanide's 4f shell in the core by other PAW files: pslibrary's, with an added f projector"]}, "run_times": ["structure search with the learned potential PET-MAD (235 atoms): 1,505 s on 16 vCPUs (AMD EPYC).", "r²SCAN relaxation in our DFT code (235 atoms): 358 s on 16 vCPUs (AMD EPYC).", "r²SCAN single point of a contact's cell in our DFT code (235 atoms): 60 s on 16 vCPUs (AMD EPYC).", "r²SCAN single point of the bulk semiconductor in our DFT code (2 atoms): 3 s on 16 vCPUs (AMD EPYC).", "r²SCAN single points of the bulk references in our DFT code, 4 runs (2 to 4 atoms): 3 to 8 s each on 8 vCPUs (AMD EPYC, Intel Xeon).", "r²SCAN single points of the bulk references in our DFT code (2 atoms): 5 s on 16 vCPUs (AMD EPYC)."]}